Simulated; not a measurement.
{"material": "amorphous Ti₅₇Cu₃₃B₁₀", "nominal_atomic_percent": {"B": 10.0, "Cu": 33.0, "Ti": 57.0}, "how_its_cells_were_made": "The learned potential PET-MAD-S 1.6 cooled 6 melts of about 100 atoms (starting temperature 2700 to 3100 K) at 74 to 85 K/ps, with its pressure corrected to DFT's, to 45% of their starting temperature, and then to 300 K in a few ps. VASP, in r²SCAN at one k-point, without spin, then relaxed each glass's atoms and volume at 0 K. So fast a quench leaves more disorder than a real glass has, and the composition may really crystallise or unmix.", "cell": "Number 6 of 6. One cell's values scatter about the glass's.", "atoms_in_the_cell": {"B": 10, "Cu": 34, "Ti": 58}, "structure": {"method": "A learned potential's quench, relaxed in r²SCAN by VASP.", "cubic_cell_side_angstrom": 11.3, "positions_angstrom": {"B": [[9.42, 5.21, 9.96], [4.78, 1.93, 3.74], [3.83, 4.11, 7.07], [1.64, 6.92, 0.98], [1.71, 4.07, 3.53], [7.12, 9.68, 3.34], [5.48, 10.08, 3.6], [5.13, 5.34, 3.86], [8.48, 9.36, 0.64], [3.72, 5.26, 8.39]], "Cu": [[10.92, 10.62, 4.02], [9.37, 3.72, 0.3], [3.4, 8.16, 11.19], [7.85, 2.97, 4.48], [4.67, 8.66, 6.41], [1.9, 10.67, 0.02], [2.86, 0.74, 9.38], [0.72, 1.53, 10.39], [0.58, 8.39, 4.23], [10.21, 9.1, 8.9], [10.56, 2.04, 8.42], [8.32, 8.88, 7.58], [1.92, 10.77, 4.43], [2.16, 7.73, 6.09], [7.58, 4.33, 6.57], [0.34, 6.23, 5.67], [10.91, 1.87, 1.21], [9.54, 4.57, 4.86], [2.83, 9.68, 9.34], [9.38, 2.35, 6.3], [8.98, 0.03, 5.32], [8.4, 2.04, 1.89], [0.64, 11.07, 1.94], [5.19, 1.69, 1.48], [6.84, 1.17, 9.19], [8.55, 4.98, 2.28], [7.04, 7.5, 6.19], [1.14, 8.33, 8.2], [6.12, 5.93, 1.94], [4.86, 1.77, 10.29], [6.95, 2.62, 11.25], [4.71, 9.03, 1.9], [1.56, 2.29, 7.79], [10.0, 6.58, 3.59]], "Ti": [[7.86, 5.94, 8.46], [1.87, 4.43, 0.98], [0.17, 4.01, 9.95], [3.44, 7.56, 8.32], [6.37, 3.52, 2.59], [8.05, 7.69, 2.12], [5.32, 3.49, 5.37], [0.48, 3.61, 5.25], [6.77, 9.95, 5.77], [10.77, 6.01, 0.54], [8.32, 3.28, 9.05], [8.93, 7.65, 10.62], [5.13, 6.04, 6.71], [9.21, 1.36, 10.56], [9.4, 6.93, 6.32], [0.57, 10.98, 8.7], [4.62, 4.03, 0.29], [2.93, 3.44, 9.54], [2.06, 8.94, 2.05], [10.11, 4.43, 7.46], [10.57, 8.55, 1.8], [3.51, 8.84, 4.27], [7.39, 5.26, 11.17], [0.28, 0.9, 6.11], [11.11, 9.46, 6.44], [2.09, 6.02, 10.14], [10.89, 4.0, 2.56], [1.34, 1.83, 3.26], [4.89, 6.15, 10.11], [3.75, 6.46, 1.89], [6.76, 0.69, 3.71], [0.68, 8.4, 10.75], [3.75, 0.08, 2.72], [4.64, 0.29, 5.41], [2.7, 1.77, 0.66], [7.69, 10.18, 9.96], [9.04, 10.74, 2.33], [4.53, 10.58, 10.99], [6.16, 8.06, 8.61], [5.81, 7.76, 3.92], [5.72, 4.01, 8.6], [10.34, 10.51, 11.12], [3.74, 3.7, 2.86], [7.3, 5.72, 4.4], [4.37, 1.83, 7.64], [8.92, 8.87, 4.45], [9.15, 11.29, 7.82], [2.82, 2.58, 5.48], [1.69, 5.08, 7.52], [2.57, 10.55, 6.85], [6.97, 1.45, 6.64], [6.34, 8.26, 0.07], [10.02, 1.78, 3.85], [3.14, 5.48, 4.98], [10.85, 6.57, 8.83], [1.24, 6.24, 3.11], [6.66, 10.85, 1.26], [5.31, 10.59, 8.11]]}}, "density": {"method": "The volume that VASP's r²SCAN gave after the learned potential's quench.", "known_error": "Against 31 measured amorphous metals it was 3% high on average, and its root-mean-square error in a change was 9%.", "g_per_cm3": 5.81}, "resistivity": {"method": "Calculated by the Kubo–Greenwood formula, in r²SCAN without spin, by our plane-wave PAW DFT code, at 500 eV on a shifted 3×3×3 mesh. The formula's delta function is broadened to a half-width of 0.1 eV at 1/e of its height. The conductivity is averaged over the axes. The structure is VASP's relaxed one, with no thermal motion, so the temperature enters only by the Fermi function. Spin–orbit coupling, localisation beyond the cell, and a real sample's impurities, voids and surfaces are left out.", "known_error": "It narrowly missed our bar on 93 measured amorphous metals with under 40% of Mn, Fe and Co. It was about 10% low on average, and the root-mean-square error of the logarithm was 26% (32% among films), against 53% for one constant. By a split made afterwards, the 71 that are based on transition metals give 21% against 28%, with 83% of clearly different pairs in the right order, where our bar is 85%. All ten that measure over 300 µΩ cm came out at 0.4 to 0.7 of that. Only one of the 93 held nitrogen, and none was a boride or phosphide of an early transition metal.", "cautions": ["Some of these results are doubtful; see the notes after them."], "at_300_k_microohm_cm": 200.0, "at_other_broadenings_microohm_cm": {"0.05 eV": 201.0, "0.2 eV": 195.0, "0.4 eV": 180.0}, "notes_on_the_results": {"cautions": ["In this cell, the program found no broadening at which the conductivity is level at 300 K.", "Among the checked alloys that were calculated at 100 to 200 µΩ cm, one constant did as well as this method (22%), so a small difference from another such alloy may not be real."]}}, "density_of_states": {"method": "Our sums over the same levels, in r²SCAN without spin, by our plane-wave PAW DFT code, each broadened by exp(−x²/s²) with s = 0.15 eV, and counting both spins.", "known_error": "It wasn't checked against measurements. A measured Sommerfeld coefficient is larger than the bare one, by the electrons' coupling to vibrations and spins.", "at_the_fermi_level_per_ev_and_atom": 0.86}, "run_times": ["r²SCAN ground state and Kubo–Greenwood sums in our DFT code (102 atoms): 314 s on 16 vCPUs (AMD EPYC)."]}